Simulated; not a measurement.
{"material": "amorphous Sc₀.₈Zr₀.₂O₁.₆ on 4H-SiC", "family": "amorphous insulators on GaN and silicon carbide", "design": {"channel": "4H-SiC", "host": "Sc", "guest": "Zr", "share": 0.2, "nitrogen": 0}, "what": "one cell of amorphous Sc₀.₈Zr₀.₂O₁.₆", "formula": "Sc32Zr8O64", "method": "Quenched from the melt with the learned potential PET-MAD, which also gave the vibrations, and relaxed with its cell in r²SCAN (our DFT code). The gap with vibrations is from one snapshot, so its difference from the gap at rest is noisy. A gap is at Γ. It passes over one filled level for every 20 anions, and up to as many empty ones that are spread over fewer than ten atoms. Our DFT code is version 0.2.0, and VASP is version 6.6.1, in our patched build r10. PET-MAD gives forces in two ways, as the gradient of its energy and by a quicker direct prediction, which needn't agree with it. This cell was quenched with the gradient, and the glasses in the method's own check against measurements with the direct forces. The optical permittivity is from r²SCAN in VASP.", "check_against_measurements": {"summary": "Barriers for holes were compared with 18 photoemission values from three groups, mostly of simple oxides on GaN. A change of insulator within one group's values was 0.63 eV off, against 1.03 eV for predicting no change, but among the metal oxides alone it was hardly better than predicting no change. Barriers for electrons failed the same check (1.6 eV off, no better than no change), and oxynitrides, the interface's own dipole and the other properties are unchecked.", "properties": {"barrier for holes": {"bar": "missed, with an error in a change of 0.63 eV, where 0.5 was allowed and predicting no change gives 1.03", "least_change_taken_as_resolved": "0.65 eV"}}, "failed": {"barrier for electrons": "an error in a change of 1.63 eV, against a bar of 0.50 and 1.60 for predicting no change"}}, "known_limit": "Against 12 measured cases on GaN and SiC, ten of this method's conduction edges were within about 0.8 eV, as often high as low. MgO's was about 3 eV too low, and that of an oxide of Al and Ti 1.5 eV too high. So a change in the barrier for electrons between insulators was no better than predicting none.", "caveats": ["By our own rule, a cell is partly crystallised if its cations' strongest Bragg peak is over half a perfect crystal's. Glassy ones have 0.15 to 0.4 of it, and some lie between.", "The hybrid's gaps of these glasses can miss those of real films by about 2 eV either way. Silica's is 9.9 eV against a measured 8.9 (Afanas'ev and Stesmans, 2000), and MgO's barriers on GaN are 2.3 eV for holes and 0.1 for electrons, against a measured 1.2 and 2.8 (Supardan and colleagues, 2019)."], "quench_ps": 13.8, "partly_crystallised": false, "density_g_cm3": 4.066, "optical_permittivity_zz": 4.286, "gap_ev": {"r2scan": 4.138, "hse06": 5.245, "dielectric_dependent_pbe0": 5.85, "dielectric_dependent_pbe0_with_vibrations": 5.497}, "cations": {"Sc": {"anions_around": 5.938, "median_bond_angstrom": 2.11}, "Zr": {"anions_around": 6.375, "median_bond_angstrom": 2.091}}, "largest_force_left_ev_angstrom": 0.034, "structure_from_learned_potential": {"lattice_angstrom": [[10.933, 0.0, 0.0], [0.0, 10.933, 0.0], [0.0, 0.0, 10.933]], "sites_fractional": [["O", 0.809, 0.2774, 0.85], ["O", 0.3056, 0.4012, 0.6672], ["Sc", 0.7308, 0.69, 0.9196], ["O", 0.8069, 0.5261, 0.8662], ["Sc", 0.0018, 0.5498, 0.8806], ["Zr", 0.0084, 0.4245, 0.2201], ["O", 0.757, 0.0301, 0.3123], ["O", 0.6309, 0.0544, 0.0982], ["Zr", 0.7824, 0.627, 0.2635], ["O", 0.5915, 0.7295, 0.2767], ["O", 0.6718, 0.5888, 0.0772], ["Zr", 0.562, 0.9901, 0.9348], ["Sc", 0.2368, 0.5663, 0.3432], ["O", 0.5774, 0.2869, 0.1379], ["O", 0.3426, 0.6296, 0.4897], ["Sc", 0.7154, 0.4147, 0.9937], ["Sc", 0.3318, 0.9224, 0.2236], ["O", 0.8155, 0.818, 0.2317], ["Sc", 0.3227, 0.7321, 0.9229], ["O", 0.1096, 0.6331, 0.4784], ["Sc", 0.0766, 0.71, 0.1202], ["Zr", 0.4984, 0.6326, 0.1368], ["Sc", 0.8004, 0.9173, 0.7069], ["Sc", 0.1862, 0.2585, 0.7786], ["O", 0.55, 0.3825, 0.9364], ["Sc", 0.1644, 0.8172, 0.437], ["O", 0.6981, 0.8529, 0.0169], ["O", 0.4464, 0.8952, 0.6007], ["Zr", 0.3178, 0.9613, 0.7214], ["O", 0.5172, 0.4146, 0.4696], ["O", 0.3884, 0.2247, 0.3854], ["Zr", 0.6494, 0.9081, 0.2138], ["O", 0.8313, 0.6889, 0.4302], ["Sc", 0.4354, 0.4709, 0.8215], ["O", 0.3281, 0.3243, 0.1498], ["O", 0.3106, 0.3491, 0.907], ["Sc", 0.854, 0.8708, 0.419], ["Sc", 0.7026, 0.1221, 0.4755], ["O", 0.0992, 0.1707, 0.9275], ["O", 0.7016, 0.7806, 0.7607], ["O", 0.2739, 0.9569, 0.4006], ["Sc", 0.2225, 0.2384, 0.2864], ["Sc", 0.946, 0.63, 0.5633], ["O", 0.0686, 0.6362, 0.7213], ["Sc", 0.731, 0.1853, 0.1849], ["O", 0.2078, 0.0567, 0.1783], ["O", 0.0505, 0.2474, 0.1768], ["Sc", 0.2339, 0.5714, 0.6318], ["O", 0.0887, 0.1527, 0.3816], ["O", 0.6513, 0.5057, 0.3182], ["O", 0.1577, 0.6425, 0.9651], ["O", 0.5504, 0.1451, 0.5763], ["Sc", 0.2101, 0.0384, 0.9807], ["Sc", 0.9589, 0.2489, 0.0026], ["O", 0.6787, 0.2581, 0.3506], ["O", 0.1563, 0.3997, 0.3507], ["O", 0.396, 0.0549, 0.0396], ["O", 0.2995, 0.1148, 0.5938], ["O", 0.0434, 0.4226, 0.0171], ["Sc", 0.4992, 0.348, 0.2939], ["O", 0.5228, 0.1573, 0.8661], ["O", 0.9313, 0.6003, 0.1592], ["O", 0.4197, 0.7948, 0.0924], ["Sc", 0.6832, 0.5177, 0.7082], ["Sc", 0.2323, 0.461, 0.0376], ["O", 0.8827, 0.4605, 0.3503], ["O", 0.4502, 0.8673, 0.8421], ["O", 0.8265, 0.3356, 0.1164], ["O", 0.8869, 0.0867, 0.0927], ["O", 0.496, 0.9664, 0.3077], ["Sc", 0.7418, 0.4014, 0.4476], ["O", 0.7001, 0.0305, 0.8138], ["Sc", 0.5166, 0.5974, 0.4286], ["Sc", 0.4254, 0.032, 0.4702], ["O", 0.3863, 0.5682, 0.9985], ["Sc", 0.4301, 0.2939, 0.5706], ["O", 0.9315, 0.8086, 0.6175], ["Sc", 0.6563, 0.2066, 0.7508], ["O", 0.1657, 0.8991, 0.6262], ["O", 0.0529, 0.1875, 0.6571], ["O", 0.3472, 0.6493, 0.7547], ["Sc", 0.1253, 0.0755, 0.533], ["O", 0.7509, 0.9601, 0.5405], ["O", 0.8395, 0.4779, 0.6086], ["Sc", 0.0552, 0.8186, 0.7633], ["O", 0.7796, 0.243, 0.586], ["O", 0.5653, 0.3745, 0.7021], ["O", 0.2086, 0.8779, 0.8691], ["O", 0.5734, 0.6065, 0.8301], ["Zr", 0.8882, 0.9185, 0.0009], ["O", 0.6041, 0.6289, 0.5831], ["O", 0.413, 0.5338, 0.2661], ["Sc", 0.919, 0.3105, 0.6954], ["O", 0.2908, 0.1052, 0.8266], ["O", 0.9214, 0.736, 0.9361], ["Sc", 0.5256, 0.7479, 0.7016], ["O", 0.0451, 0.8986, 0.0945], ["O", 0.9424, 0.954, 0.8315], ["O", 0.0231, 0.9255, 0.3908], ["Zr", 0.4396, 0.2463, 0.0139], ["O", 0.1546, 0.5476, 0.182], ["O", 0.2107, 0.7627, 0.2639], ["Sc", 0.0319, 0.0541, 0.2322], ["O", 0.0546, 0.3996, 0.779]]}, "structure_after_r2scan": {"lattice_angstrom": [[10.825, -0.032, -0.163], [-0.032, 10.901, -0.012], [-0.163, -0.012, 11.051]], "sites_fractional": [["O", 0.8173, 0.2708, 0.8414], ["O", 0.3074, 0.3993, 0.6675], ["Sc", 0.729, 0.6897, 0.9239], ["O", 0.8041, 0.5235, 0.8727], ["Sc", 0.9999, 0.5491, 0.8775], ["Zr", 0.0049, 0.4237, 0.2154], ["O", 0.7661, 0.0341, 0.3123], ["O", 0.628, 0.0569, 0.1031], ["Zr", 0.7817, 0.627, 0.2645], ["O", 0.591, 0.732, 0.2791], ["O", 0.6678, 0.5926, 0.0805], ["Zr", 0.5624, 0.9909, 0.9383], ["Sc", 0.2334, 0.5676, 0.343], ["O", 0.5816, 0.2943, 0.1361], ["O", 0.3442, 0.6233, 0.4928], ["Sc", 0.7084, 0.4216, 0.0052], ["Sc", 0.3304, 0.9211, 0.2289], ["O", 0.8158, 0.817, 0.2393], ["Sc", 0.3217, 0.7313, 0.9236], ["O", 0.1085, 0.6344, 0.4796], ["Sc", 0.0715, 0.7099, 0.1149], ["Zr", 0.4939, 0.6342, 0.1436], ["Sc", 0.7949, 0.9156, 0.704], ["Sc", 0.1876, 0.2595, 0.7776], ["O", 0.5489, 0.3818, 0.9348], ["Sc", 0.1629, 0.8174, 0.437], ["O", 0.6989, 0.856, 0.019], ["O", 0.447, 0.894, 0.6065], ["Zr", 0.3192, 0.963, 0.7238], ["O", 0.5295, 0.4144, 0.4711], ["O", 0.3903, 0.2291, 0.3868], ["Zr", 0.6525, 0.9108, 0.217], ["O", 0.8253, 0.6865, 0.4331], ["Sc", 0.4333, 0.469, 0.8209], ["O", 0.3316, 0.3248, 0.1489], ["O", 0.3087, 0.3496, 0.908], ["Sc", 0.8535, 0.87, 0.4249], ["Sc", 0.7019, 0.1225, 0.4716], ["O", 0.0984, 0.1718, 0.9264], ["O", 0.7033, 0.7775, 0.7649], ["O", 0.2758, 0.9557, 0.4016], ["Sc", 0.2247, 0.2398, 0.2828], ["Sc", 0.9443, 0.6288, 0.5627], ["O", 0.0655, 0.6377, 0.7197], ["Sc", 0.734, 0.1873, 0.1859], ["O", 0.2107, 0.0565, 0.178], ["O", 0.0515, 0.2462, 0.1733], ["Sc", 0.2321, 0.5691, 0.6308], ["O", 0.0945, 0.1522, 0.3771], ["O", 0.6473, 0.5052, 0.314], ["O", 0.1564, 0.6413, 0.9645], ["O", 0.5541, 0.1455, 0.5781], ["Sc", 0.2084, 0.0376, 0.9798], ["Sc", 0.956, 0.2489, 0.996], ["O", 0.678, 0.2583, 0.3477], ["O", 0.1546, 0.4004, 0.3466], ["O", 0.3957, 0.057, 0.0355], ["O", 0.3046, 0.1127, 0.5937], ["O", 0.0404, 0.4225, 0.0131], ["Sc", 0.5022, 0.3498, 0.2933], ["O", 0.5268, 0.1577, 0.8679], ["O", 0.9274, 0.6006, 0.1592], ["O", 0.4117, 0.7953, 0.0964], ["Sc", 0.6835, 0.5147, 0.7111], ["Sc", 0.2317, 0.461, 0.0382], ["O", 0.8829, 0.4603, 0.3483], ["O", 0.4513, 0.8646, 0.8455], ["O", 0.8296, 0.3362, 0.1161], ["O", 0.8842, 0.087, 0.0875], ["O", 0.5014, 0.9692, 0.3132], ["Sc", 0.7432, 0.4013, 0.4473], ["O", 0.7021, 0.0261, 0.8178], ["Sc", 0.5187, 0.5982, 0.4315], ["Sc", 0.4294, 0.028, 0.4761], ["O", 0.3878, 0.568, 0.9993], ["Sc", 0.4337, 0.2956, 0.5688], ["O", 0.9285, 0.8114, 0.612], ["Sc", 0.6577, 0.2021, 0.7507], ["O", 0.1677, 0.8986, 0.6236], ["O", 0.0565, 0.187, 0.6522], ["O", 0.3447, 0.6477, 0.7561], ["Sc", 0.1279, 0.075, 0.5287], ["O", 0.7422, 0.9579, 0.5377], ["O", 0.8387, 0.4775, 0.6104], ["Sc", 0.0571, 0.8212, 0.7553], ["O", 0.7826, 0.2428, 0.5795], ["O", 0.5651, 0.3709, 0.7046], ["O", 0.2089, 0.878, 0.8666], ["O", 0.5727, 0.6038, 0.8301], ["Zr", 0.8873, 0.9219, 0.9915], ["O", 0.6037, 0.6298, 0.5881], ["O", 0.4092, 0.5361, 0.2704], ["Sc", 0.9216, 0.308, 0.6915], ["O", 0.2887, 0.1061, 0.8266], ["O", 0.9199, 0.7356, 0.9433], ["Sc", 0.5225, 0.7443, 0.705], ["O", 0.0453, 0.9014, 0.0906], ["O", 0.9439, 0.9505, 0.8249], ["O", 0.023, 0.9289, 0.3943], ["Zr", 0.4403, 0.2466, 0.0132], ["O", 0.1531, 0.5479, 0.1788], ["O", 0.2063, 0.7625, 0.2667], ["Sc", 0.0314, 0.0538, 0.2292], ["O", 0.0584, 0.4017, 0.7759]]}, "run_times": ["r²SCAN and HSE06 on the channel's crystal in our DFT code (8 atoms): 8 s on 16 vCPUs (Intel Xeon).", "melt and quench of the insulator on the channel with PET-MAD, 10 runs (284 atoms): 745 to 1,424 s each on 16 vCPUs (AMD EPYC, Intel Xeon).", "r²SCAN relaxation of the stack in our DFT code, 10 runs (380 atoms): 248 to 356 s each on 16 vCPUs (AMD EPYC, Intel Xeon).", "melt, quench and vibrations of the glass with PET-MAD, on its energy's gradient, 6 runs (104 atoms): 3,271 to 3,430 s each on 4 vCPUs (AMD EPYC).", "r²SCAN relaxation of the glass in our DFT code, 6 runs (104 atoms): 71 to 165 s each on 16 vCPUs (AMD EPYC, Intel Xeon).", "levels of the glass in our DFT code, once with HSE06 and twice with dielectric-dependent PBE0, 6 runs (104 atoms): 218 to 514 s each on 16 vCPUs (AMD EPYC, Intel Xeon)."]}